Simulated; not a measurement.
{"formula": "LiNd2HO3", "space_group": "Immm", "property": "orbital make-up of the electronic states", "method": {"name": "r²SCAN, with Löwdin's projections of the states", "program": "our DFT code", "known_error": "In our tests on 61 crystals, our DFT code and VASP agreed within 0.05 eV on a centre and 1 point on a share nine times in ten, but another choice of orbitals often changes a share by 10 to 60% of itself, and typically moves a centre by 0.1 eV, or by 0.3 for an early metal's d and 0.7 for a metal's p."}, "notes": ["Our DFT code projects the states on free atoms' orbitals, made orthogonal by Löwdin's method, and our own script averages over energy, so counts and shares are approximate.", "A shell's centre is the mean energy of the middle 80% of its filled states, over all its element's atoms, and its marks are the means around their 10% and 90% points. Its count includes its share of the bonds, so a formally empty shell has one too.", "What a shell has below the lowest energy that is counted, as in the 2s bands of N, O and F, is left out, so its count can be short.", "Energies are from the valence-band top, and states are counted down to −12 eV. A shell may have gaps between its marks, so its centre is a mean and needn't be a level. Weight in a distant band can pull a mark far out, and the centre too.", "The shares of the highest filled and the lowest empty state are means over any states that are degenerate with them. Those within 0.3 eV can differ, since a flatter band nearby can outweigh that state.", "The rest of the states lies in shells that aren't named, such as most elements' outer s, or in no orbital, as between the atoms. Most metals' empty p shells aren't projected on, so their neighbours' counts and shares take in part of that weight.", "The d shell of Nd is wide enough to take in part of the neighbours' states, so its weight in the filled states can be too high.", "The remaining notes are on the crystal's structure and ground state.", "Nd is calculated as trivalent, with its 4f electrons held in the core, so their moment and levels are left out. Its PAW file is pslibrary's, regenerated with an added f projector that was set by agreement with VASP.", "The gap in r²SCAN is usually too narrow, but the 4f levels that are left out, above all Pr's and Tb's, can really lie inside a wide gap, and make the real one narrower still."], "structure": {"cell": {"a": 3.488, "b": 3.685, "c": 12.669}, "sites": [["Li", "2a", 0, 0, 0], ["Nd", "4i", 0, 0, 0.3642], ["O", "2d", 0.5, 0, 0.5], ["O", "4i", 0, 0, 0.176], ["H", "2b", 0, 0.5, 0.5]], "relaxed_in": "r²SCAN", "starting_structure": "a calculated one from the Materials Project"}, "values": {"filled_shells": {"Nd 5d": {"electrons_per_atom": 1.4, "centre_eV": -3.0, "lower_mark_eV": -4.2, "upper_mark_eV": -1.6}, "O 2p": {"electrons_per_atom": 5.0, "centre_eV": -2.45, "lower_mark_eV": -3.7, "upper_mark_eV": -1.3}, "H 1s": {"electrons_per_atom": 1.3, "centre_eV": -2.53, "lower_mark_eV": -4.5, "upper_mark_eV": -0.6}}, "shares_within_0.3_eV_of_the_valence_band_top_percent": {"O 2p": 60, "H 1s": 32, "Nd 5d": 6, "the rest": 2}, "shares_within_0.3_eV_of_the_conduction_band_bottom_percent": {"Nd 5d": 75, "O 2p": 11, "H 1s": 3, "the rest": 10}, "shares_of_the_highest_filled_state_percent": {"O 2p": 60, "H 1s": 33, "Nd 5d": 5, "the rest": 2}, "shares_of_the_lowest_empty_state_percent": {"Nd 5d": 76, "O 2p": 8, "H 1s": 3, "the rest": 13}}, "ground_state": {"method": "r²SCAN", "program": "our DFT code", "energy_above_hull_meV_per_atom": 0, "magnetic_order_without_4f_moments": "none"}, "run_times": {"this_property": ["Our DFT code, r²SCAN single point with density of states (7 atoms, 8×8×8 k-mesh, 17×17×17 k-mesh for the density of states): 12 s on 16 vCPUs (AMD EPYC)."]}}